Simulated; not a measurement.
{"formula": "Mg4P6N12S", "space_group": "I-43m", "property": "point defect", "of": {"defect": "N on S's site"}, "method": {"name": "r²SCAN supercell at one k-point, searched from several starting structures in PBEsol, corrected for its size, and set against HSE06's band edges", "program": "VASP 6.6.1, with our DFT code for the band edges and the permittivity, and pydefect 0.10.1 for the correction", "known_error": "This sort of defect wasn't checked systematically, but donors' levels deeper than 0.1 eV were 0.4 eV from measured ones on average, and anion vacancies' 0.6 eV; formation energies were 0.5 eV off for Schottky and Frenkel pairs, nearly all in halides, and a like calculation of neutral oxygen vacancies was 0.8 eV off."}, "notes": ["The remaining notes are on the crystal's structure and ground state.", "The gap in r²SCAN is typically 20 to 30% too narrow, by our tests."], "caution": "Some of these results are doubtful; see the notes after them.", "values": {"host_band_gap_eV": 6.35, "stable_charges": [0, -1], "transition_levels": [{"charges": "0/-1", "above_valence_band_eV": 1.78, "below_conduction_band_eV": 4.57}], "formation_energy_with_fermi_level_at_valence_band_top_eV": {"0": 2.02, "-1": 3.81}, "formation_energy_with_fermi_level_in_mid_gap_eV": 0.63, "growth_for_these_energies": {"favours_the_defect": "most", "chemical_potentials_from_elements_at_0_K_eV": {"N": -1.03, "S": -3.62}, "in_equilibrium_with": ["N₂ gas at 1000 K and 1 bar", "solid MgP₄ from the Materials Project", "solid Mg₂PN₃ from the Materials Project"]}, "opposite_growth": {"chemical_potentials_from_elements_at_0_K_eV": {"N": -1.03, "S": -0.76}, "in_equilibrium_with": ["N₂ gas at 1000 K and 1 bar", "elemental P", "solid MgS from the Materials Project"], "adds_to_formation_energy_eV": 2.86}, "unpaired_electrons": {"0": 1, "-1": 0}, "capture_of_a_carrier": {"charge_before": 0, "captures": "electron", "zero_phonon_line_eV": 4.57, "relaxation_energy_eV": 1.22, "mean_phonon_energy_meV": 46, "huang_rhys_factor": 26.6, "classical_barrier_to_nonradiative_capture_eV": 2.31, "emission_peak_if_radiative_eV": 3.35, "emission_width_at_300_K_eV": 0.66}}, "structure": {"cell": {"a": 8.285}, "sites": [["Mg", "8c", 0.1713, 0.1713, 0.1713], ["P", "12d", 0.25, 0.5, 0], ["N", "24g", 0.1428, 0.1428, 0.4173], ["S", "2a", 0, 0, 0]], "relaxed_in": "r²SCAN", "starting_structure": "a measured one from the Crystallography Open Database"}, "ground_state": {"method": "r²SCAN", "program": "our DFT code", "energy_above_hull_meV_per_atom": 0, "magnetic_order": "none"}, "notes_on_the_results": {"notes": ["Charges from +3 to −1 were calculated, in a supercell of 92 atoms whose images lie 11.7 Å apart. There, at one mean-value k-point, away from Γ, VASP relaxed 18 defect structures with PBEsol, and then, with r²SCAN, the best at each charge that the defect held. A relaxation stops, often at its first step in the second functional, once it is predicted to gain under 4 meV more in the first or 8 meV in the second, and that gain is counted. One that runs out of steps may have up to 50 meV left. The size correction (after Kumagai and Oba) uses a static permittivity of 7.4.", "Aligned by the mean electrostatic potential, HSE06's valence-band top lies 0.66 eV below r²SCAN's, and its conduction-band bottom 0.17 eV above r²SCAN's, whose gap is 5.52 eV with the supercell's settings. Unless it is said below, a deep level stays put while those edges move, so its depth changes by that edge's shift.", "No positive state was found to be stable in the gap (though the crossing (+3/0) lies only 0.43 eV inside the valence band).", "At a charge of −1, it has 4 Mg at 2.10 Å, where S had 4 Mg at 2.46 Å. At a charge of 0, with one unpaired electron and 90% of the atoms' spin on one N, it has 4 Mg at 2.20 to 2.60 Å, where S had 4 Mg at 2.46 Å.", "At a charge of 0 the defect can capture an electron from the conduction-band bottom, which frees 4.57 eV. The atoms then move, by 2.2 amu^½ Å in mass-weighted distance, and give 1.22 eV to phonons, so the emission peaks at 3.35 eV. Of that relaxation, 0.28 eV is the correction for the cell's size, mostly for the ions' polarisation beyond it. The motion and its forces are only those within the cell. By the forces that set off that motion, the phonons' mean energy is 46 meV, and so the Huang–Rhys factor is 27. That makes the band 0.56 eV wide at half its height in the cold, and 0.66 eV at 300 K. The two states' parabolas cross 2.3 eV up, which is the classical barrier to capture without light. Any error in HSE06's gap passes into these energies. Stiff modes rule the phonons' mean energy, so the Huang–Rhys factor is a lower bound. In our tests in GaN, this method's emission peaks were 0.15 to 0.9 eV too low.", "With the Fermi level at the valence-band top, the formation energy is 3.31 eV at a charge of +3, 3.54 eV at +2 and 3.42 eV at +1. By these runs those charges are never stable, and in a larger cell the defect may not keep them.", "N₂ is taken as no richer than at 1000 K and 1 bar, and all else is at 0 K. With the Fermi level less than 2.55 eV below the conduction-band bottom its energy is below zero, so it would form until it had pushed the Fermi level back.", "Only the nearest neighbours are listed, so longer bonds may be left out. HSE06 often makes so wide a gap too narrow, by a few tenths of an eV or, in the widest, by over 2 eV, so levels may lie further from one edge or both than is given, and one just inside the true gap may be missed. The edges' error also passes into the formation energies of charged states, and of those with a shallow or localised carrier."]}, "run_times": {"this_property": ["Our DFT code, r²SCAN single point (23 atoms, 32 k-points): 11 s on 4 vCPUs (AMD EPYC).", "Our DFT code, HSE06 single point with band energies (23 atoms, 3×3×3 k-mesh, bands at 2 k-points): 33 s on 16 vCPUs (AMD EPYC).", "Our DFT code, r²SCAN single point with band energies (23 atoms, 4×4×4 k-mesh, bands at 4 k-points): 13 s on 4 vCPUs (AMD EPYC).", "Our DFT code, r²SCAN DFPT Γ-point phonons, permittivity and Born charges with their ground state (23 atoms, 32 k-points, further k-points of its own for the field's response): 92 s on 16 vCPUs (Intel Xeon).", "pydefect, finite-size charge corrections, 22 runs: 2 to 4 s each on 4 vCPUs, summing to 55 s.", "Its runs, timed or not, include those on the perfect crystal, and any on an element, but not those behind its hull of competing phases."]}}